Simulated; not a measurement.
{"material": "amorphous SiO₂/largely crystalline HfO₂ with an oxide layer of 50% Ca and 50% La", "family": "dipole layers between amorphous silica and largely crystalline hafnia", "design": {"dopant": "Ca", "codopant": "La", "share": 50}, "added_cations_1e14_per_cm2": {"Ca": 3.63, "La": 3.63}, "method": "Learned potentials made this structure. NEP89 quenched the two films, and PET-MAD relaxed them, and then, with every mass set to 25 u, melted the middle of the stack at 5000 K, held it at 3200 K for 4.5 ps, cooled it to 1400 K in 9 ps and then to 100 K, and relaxed it. r²SCAN at 500 eV (PAW, Γ point, dipole correction) then relaxed it for up to 12 steps, towards 0.12 eV/Å. Atoms tagged 0 stayed where the potentials put them, and those tagged 2 moved as one body. The undoped stacks' and crystalline oxides' values were calculated beforehand in the DFT code, with the same PAW files. A threshold shift is the vacuum step of a blank, which is the same stack with a layer of HfO₂, less this stack's.", "check_against_measurements": "This method missed its check: for six elements, differences between mean shifts were 0.32 V off, where 0.25 was allowed and predicting no change gives 0.44. That supports a large change's direction, and not its size. The other quantities are unchecked. No measured shift was compared for Ca.", "limits": "There is no silicon channel, gate metal or fixed charge, and the layer was put at the interface by hand. The potentials have no explicit long-range electrostatics. PET-MAD's energies favour large dipoles more than r²SCAN's do, so it probably exaggerates differences between layers. The slab's free faces can set its gap. The melt's height is fixed by an assumed volume for each oxide, which the added thickness mostly repeats.", "note": "This is one small glass. Its step scatters from glass to glass by 0.6 to 1.2 V, depending on the layer, so only the mean of many is a prediction. A state's shares are as the DFT code divides it among the atoms, and another division would give other shares.", "zero_of_the_shifts": "The blank only adds HfO₂ to HfO₂, which should shift nothing, yet its vacuum step lies 0.26 ± 0.05 V from that of the stack with no layer, for an unknown cause. So the zero of these shifts is unsure by about that much, and those from the blank were mostly more negative than the measured ones.", "threshold_shift_of_all_cells_V": {"mean": -0.722, "standard_error": 0.076, "cells": 127, "mean_from_the_stack_with_no_layer": -0.454}, "r2SCAN": {"vacuum_step_hafnia_less_silica_eV": -0.345, "slab_gap_eV": 4.008, "highest_filled_state_shares": {"Si": 0.0, "O": 0.96, "Hf": 0.04, "La": 0.0, "Ca": 0.0}, "lowest_empty_state_shares": {"Si": 0.04, "O": 0.29, "Hf": 0.02, "La": 0.63, "Ca": 0.03}, "threshold_shift_V": -1.572, "largest_force_left_eV_per_angstrom": 0.064, "dopants": {"Ca": {"effective_coordination_number": 5.2, "oxygen_bond_angstrom": 2.355, "share_of_its_oxygens_on_Si": 0.57, "share_of_its_oxygens_on_Hf": 0.52}, "La": {"effective_coordination_number": 6.18, "oxygen_bond_angstrom": 2.473, "share_of_its_oxygens_on_Si": 0.52, "share_of_its_oxygens_on_Hf": 0.56}}, "Si_O_Si_bridges": 41, "oxygens_on_one_Si": 14, "O_O_bonds": 0}, "structure_from_the_learned_potentials": {"cell_angstrom": [10.5, 10.5, 29.0], "elements": "Si Si O O Si O Si O O O O O Si O O O Si O O O O Si O O Si O O O O O Si O O O O O O Si O O Si O O O Si O O O O O O Si O Si O O O Si O Si Si O Si Si Si Si Si O Si O Si O O O O Hf O Hf O O Hf O O Hf Hf Hf O Hf Hf O Hf O O O O O O O O Hf Hf O O O Hf Hf O Hf O O O O O Hf O O Hf Hf O O O Hf O O O O O Hf O O O Hf Hf O O O O Hf Hf Hf O O O O O La O O O O O Ca Ca La La O O La Ca Ca O O", "tags": "111011001010100101001111001110011000111011100111001000000111101000000110222122221111121121111222212122212212221121122211112111211122212211212121111111111111111111", "positions_angstrom": [[8.765, 1.63, 13.676], [9.996, 5.459, 10.888], [9.755, 7.014, 10.109], [8.092, 8.083, 7.744], [0.197, 2.904, 9.086], [7.746, 0.897, 14.721], [3.524, 4.917, 7.77], [3.116, 3.634, 6.825], [1.302, 0.107, 12.504], [4.098, 6.416, 5.278], [4.143, 4.323, 11.851], [0.769, 2.7, 5.849], [0.577, 10.481, 13.954], [2.774, 8.664, 6.248], [2.64, 6.227, 7.411], [8.538, 1.022, 12.163], [5.498, 5.743, 5.91], [0.206, 4.353, 9.892], [1.29, 6.825, 5.322], [4.812, 10.078, 5.842], [5.144, 9.393, 10.239], [4.465, 5.267, 10.612], [0.154, 5.742, 12.29], [3.161, 0.666, 10.685], [6.309, 0.128, 6.036], [5.06, 5.32, 7.417], [6.398, 8.668, 12.438], [4.54, 6.871, 11.039], [3.464, 4.844, 9.398], [6.863, 2.955, 7.479], [2.055, 2.389, 6.805], [5.166, 1.544, 9.321], [9.89, 9.386, 13.91], [10.346, 6.828, 7.663], [1.585, 2.335, 8.363], [8.13, 5.674, 8.757], [1.625, 1.781, 17.782], [8.875, 0.955, 10.536], [3.815, 10.305, 13.101], [6.619, 6.899, 5.854], [2.822, 0.699, 12.274], [7.714, 1.676, 9.662], [6.977, 7.27, 10.439], [3.594, 10.123, 8.277], [2.75, 7.057, 6.017], [8.395, 5.102, 11.202], [5.96, 4.828, 10.13], [9.004, 9.872, 10.318], [6.418, 1.572, 5.277], [9.166, 7.465, 5.422], [10.221, 1.8, 10.172], [3.431, 10.082, 6.671], [10.021, 4.987, 5.912], [7.791, 7.989, 6.137], [2.642, 0.963, 6.307], [6.151, 4.342, 5.303], [6.517, 0.387, 7.621], [5.659, 8.106, 11.101], [10.337, 1.448, 14.183], [4.294, 0.176, 9.633], [3.922, 3.49, 13.209], [9.66, 3.036, 7.832], [7.304, 5.663, 10.142], [9.029, 7.041, 8.583], [10.364, 6.546, 6.052], [6.956, 3.012, 5.846], [6.589, 1.735, 8.507], [8.534, 3.008, 5.45], [9.867, 3.431, 6.257], [2.802, 2.271, 12.891], [8.976, 6.354, 16.364], [7.341, 9.453, 5.584], [5.957, 7.407, 23.717], [8.349, 9.156, 21.71], [3.149, 0.406, 23.664], [5.393, 3.832, 18.42], [5.628, 2.157, 21.906], [9.766, 0.403, 22.195], [5.956, 0.408, 23.717], [3.1, 9.158, 21.708], [0.292, 7.485, 18.32], [9.442, 1.908, 18.0], [4.676, 3.958, 16.34], [2.772, 2.164, 19.611], [3.07, 5.348, 16.215], [7.1, 9.156, 23.294], [4.18, 9.226, 18.011], [8.146, 2.174, 19.552], [4.515, 7.407, 22.19], [9.323, 5.931, 17.976], [2.958, 9.094, 19.664], [1.636, 10.325, 15.191], [9.548, 7.475, 20.022], [5.628, 5.656, 21.905], [3.099, 2.158, 21.708], [0.707, 0.404, 23.72], [3.099, 5.66, 21.708], [1.71, 0.366, 19.921], [8.397, 3.908, 23.669], [8.05, 5.519, 19.588], [1.852, 5.654, 23.295], [5.956, 3.908, 23.719], [0.377, 9.156, 21.907], [6.963, 0.447, 19.767], [7.102, 5.656, 23.296], [1.852, 2.155, 23.295], [10.223, 7.4, 16.225], [7.101, 2.156, 23.296], [0.707, 3.905, 23.723], [3.147, 3.907, 23.663], [6.833, 5.168, 17.791], [1.678, 7.477, 19.835], [8.349, 2.158, 21.711], [3.027, 9.223, 16.271], [9.561, 9.272, 18.084], [3.149, 7.407, 23.666], [9.764, 7.404, 22.195], [4.516, 3.908, 22.191], [4.194, 7.42, 20.053], [9.408, 3.928, 19.972], [3.549, 7.356, 15.868], [2.799, 5.713, 19.61], [0.377, 5.655, 21.908], [4.157, 2.091, 18.116], [1.625, 9.193, 17.818], [9.494, 0.418, 20.097], [0.376, 2.155, 21.91], [5.529, 0.428, 18.304], [4.219, 3.884, 20.08], [1.774, 3.908, 19.573], [0.708, 7.405, 23.72], [1.853, 9.154, 23.294], [9.764, 3.904, 22.196], [6.664, 2.196, 17.78], [8.398, 7.407, 23.67], [8.398, 0.405, 23.668], [7.076, 7.383, 19.511], [8.096, 9.156, 19.569], [4.516, 0.408, 22.192], [0.28, 0.431, 18.498], [5.627, 9.158, 21.904], [4.297, 0.345, 20.015], [8.349, 5.659, 21.71], [6.889, 3.811, 19.875], [3.234, 4.518, 14.252], [5.764, 7.334, 17.607], [8.998, 4.938, 15.608], [1.552, 4.021, 16.032], [5.19, 2.699, 13.877], [6.893, 9.484, 17.722], [7.651, 7.248, 16.065], [8.623, 9.329, 15.992], [0.103, 4.323, 14.092], [3.027, 2.124, 15.872], [8.823, 8.469, 11.991], [8.536, 3.204, 13.747], [1.666, 6.006, 17.784], [6.998, 3.433, 15.526], [0.248, 3.882, 17.916], [5.707, 0.164, 13.887], [4.119, 5.543, 18.074], [4.452, 0.138, 15.971]]}, "structure_after_r2SCAN": {"cell_angstrom": [10.5, 10.5, 29.0], "elements": "Si Si O O Si O Si O O O O O Si O O O Si O O O O Si O O Si O O O O O Si O O O O O O Si O O Si O O O Si O O O O O O Si O Si O O O Si O Si Si O Si Si Si Si Si O Si O Si O O O O Hf O Hf O O Hf O O Hf Hf Hf O Hf Hf O Hf O O O O O O O O Hf Hf O O O Hf Hf O Hf O O O O O Hf O O Hf Hf O O O Hf O O O O O Hf O O O Hf Hf O O O O Hf Hf Hf O O O O O La O O O O O Ca Ca La La O O La Ca Ca O O", "tags": "111011001010100101001111001110011000111011100111001000000111101000000110222122221111121121111222212122212212221121122211112111211122212211212121111111111111111111", "positions_angstrom": [[8.621, 1.502, 13.554], [9.994, 5.452, 10.87], [9.75, 7.01, 10.105], [8.092, 8.083, 7.744], [0.199, 2.906, 9.082], [7.615, 0.743, 14.578], [3.524, 4.917, 7.77], [3.116, 3.634, 6.825], [1.152, 0.036, 12.38], [4.098, 6.416, 5.278], [4.137, 4.174, 11.76], [0.769, 2.7, 5.849], [0.45, 10.426, 13.847], [2.774, 8.664, 6.248], [2.64, 6.227, 7.411], [8.515, 0.822, 12.052], [5.498, 5.743, 5.91], [0.2, 4.362, 9.853], [1.29, 6.825, 5.322], [4.812, 10.078, 5.842], [5.109, 9.348, 10.221], [4.461, 5.2, 10.597], [0.176, 5.65, 12.266], [3.112, 0.625, 10.632], [6.309, 0.128, 6.036], [5.06, 5.32, 7.417], [6.331, 8.634, 12.422], [4.516, 6.795, 11.054], [3.454, 4.814, 9.381], [6.863, 2.955, 7.479], [2.055, 2.389, 6.805], [5.174, 1.518, 9.337], [9.784, 9.314, 13.832], [10.346, 6.828, 7.663], [1.585, 2.335, 8.363], [8.13, 5.674, 8.757], [1.414, 1.66, 17.599], [8.892, 0.906, 10.433], [3.644, 10.132, 13.014], [6.619, 6.899, 5.854], [2.695, 0.582, 12.198], [7.725, 1.698, 9.639], [6.932, 7.249, 10.417], [3.594, 10.123, 8.277], [2.75, 7.057, 6.017], [8.392, 5.106, 11.189], [5.963, 4.794, 10.113], [9.018, 9.851, 10.098], [6.418, 1.572, 5.277], [9.166, 7.465, 5.422], [10.223, 1.803, 10.168], [3.431, 10.082, 6.671], [10.021, 4.987, 5.912], [7.791, 7.989, 6.137], [2.642, 0.963, 6.307], [6.151, 4.342, 5.303], [6.517, 0.387, 7.621], [5.605, 8.055, 11.092], [10.198, 1.386, 14.073], [4.288, 0.153, 9.633], [3.816, 3.356, 13.102], [9.66, 3.036, 7.832], [7.294, 5.65, 10.132], [9.029, 7.041, 8.583], [10.364, 6.546, 6.052], [6.956, 3.012, 5.846], [6.589, 1.735, 8.507], [8.534, 3.008, 5.45], [9.867, 3.431, 6.257], [2.679, 2.15, 12.807], [8.772, 6.211, 16.171], [7.341, 9.453, 5.584], [5.715, 7.275, 23.514], [8.107, 9.024, 21.507], [2.907, 0.274, 23.462], [5.173, 3.701, 18.245], [5.386, 2.025, 21.703], [9.524, 0.271, 21.992], [5.714, 0.275, 23.515], [2.858, 9.026, 21.505], [0.082, 7.358, 18.118], [9.23, 1.778, 17.802], [4.493, 3.833, 16.167], [2.546, 2.03, 19.418], [2.892, 5.243, 16.029], [6.859, 9.024, 23.092], [3.98, 9.08, 17.83], [7.922, 2.041, 19.349], [4.273, 7.275, 21.988], [9.111, 5.814, 17.78], [2.73, 8.958, 19.47], [1.517, 10.28, 15.058], [9.329, 7.354, 19.815], [5.386, 5.524, 21.702], [2.857, 2.026, 21.505], [0.465, 0.271, 23.518], [2.857, 5.528, 21.506], [1.475, 0.229, 19.727], [8.155, 3.776, 23.466], [7.833, 5.377, 19.393], [1.611, 5.522, 23.093], [5.714, 3.776, 23.516], [0.136, 9.023, 21.705], [6.738, 0.313, 19.572], [6.86, 5.524, 23.093], [1.61, 2.022, 23.092], [10.009, 7.26, 16.005], [6.86, 2.024, 23.093], [0.465, 3.773, 23.52], [2.906, 3.774, 23.461], [6.638, 5.018, 17.599], [1.445, 7.347, 19.643], [8.107, 2.026, 21.508], [2.872, 9.095, 16.1], [9.357, 9.137, 17.877], [2.907, 7.275, 23.464], [9.523, 7.272, 21.993], [4.274, 3.776, 21.988], [3.965, 7.286, 19.847], [9.184, 3.796, 19.757], [3.376, 7.24, 15.682], [2.573, 5.585, 19.415], [0.135, 5.522, 21.706], [3.954, 1.964, 17.936], [1.428, 9.056, 17.608], [9.267, 0.284, 19.886], [0.134, 2.023, 21.708], [5.315, 0.29, 18.111], [3.988, 3.758, 19.886], [1.556, 3.78, 19.366], [0.467, 7.272, 23.517], [1.612, 9.021, 23.092], [9.523, 3.772, 21.994], [6.461, 2.063, 17.592], [8.156, 7.275, 23.467], [8.156, 0.273, 23.465], [6.863, 7.243, 19.319], [7.881, 9.022, 19.367], [4.274, 0.276, 21.99], [0.063, 0.3, 18.3], [5.385, 9.025, 21.702], [4.064, 0.213, 19.811], [8.107, 5.527, 21.508], [6.658, 3.675, 19.695], [3.126, 4.42, 14.091], [5.562, 7.189, 17.434], [8.82, 4.782, 15.439], [1.387, 3.902, 15.835], [5.06, 2.534, 13.765], [6.695, 9.34, 17.534], [7.438, 7.081, 15.859], [8.391, 9.171, 15.818], [-0.072, 4.153, 13.957], [2.846, 2.005, 15.72], [8.752, 8.549, 11.881], [8.334, 3.061, 13.552], [1.46, 5.887, 17.579], [6.819, 3.326, 15.394], [0.045, 3.746, 17.71], [5.543, 0.074, 13.797], [3.913, 5.41, 17.888], [4.314, 0.018, 15.839]]}, "run_times": ["melt and quench of 2 cells with the learned potential PET-MAD, 64 runs (162 atoms): 2,109 to 5,651 s each on 4 vCPUs (AMD EPYC, Intel Xeon).", "r²SCAN relaxation, 128 runs (162 atoms): 99 to 1,797 s each on 16 vCPUs (AMD EPYC, Intel Xeon).", "HSE06 single point, 4 runs (162 atoms): 420 to 709 s each on 16 vCPUs (AMD EPYC)."]}